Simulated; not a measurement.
{"formula": "Ca6In5Ga", "space_group": "Cmmm", "property": "plasma frequency and Fermi velocity", "method": {"name": "r²SCAN", "program": "The DFT code and BoltzTraP2 26.3.1", "known_error": "In our tests on 28 metals, its plasma frequencies missed the measured ones by 13% in the median and were mostly too high, most of all in the magnets Fe and FeSn, at 1.7 and 2.6 times the measured."}, "notes": ["BoltzTraP2 interpolated the bands from 14034 irreducible k-points. The sums over the Fermi surface are at 300 K, without spin–orbit coupling. The plasma frequency is Drude's, unscreened. All electrons are taken to have one mean free path λ, which isn't calculated. Correlations that make electrons heavier are left out."], "values": {"plasma_frequency_eV": 5.89, "rms_fermi_velocity_1e5_m_per_s": 9.29, "resistivity_times_mean_free_path_1e-16_ohm_m2": 13.6, "lowest_plasma_frequency_eV": 5.58, "highest_plasma_frequency_eV": 6.05, "resistivity_times_mean_free_path_along_best_axis_1e-16_ohm_m2": 12.9, "resistivity_times_mean_free_path_along_worst_axis_1e-16_ohm_m2": 15.1}, "structure": {"cell": {"a": 5.382, "b": 16.154, "c": 7.618}, "sites": [["Ca", "4k", 0, 0, 0.2582], ["Ca", "8n", 0, 0.3373, 0.2531], ["In", "2b", 0.5, 0, 0], ["In", "4i", 0, 0.1683, 0], ["In", "4j", 0, 0.1702, 0.5], ["Ga", "2c", 0.5, 0, 0.5]], "relaxed_in": "r²SCAN", "starting_structure": "a calculated one from the Alexandria database"}, "ground_state": {"method": "r²SCAN", "program": "dft", "energy_above_hull_meV_per_atom": 21, "magnetic_order": "none"}, "notes_on_the_results": {"notes": ["The plasma frequency is 6.05 eV along b, 6.03 along a and 5.58 along c, with a root mean square of 5.89. On their own k-mesh, these sums have 0.42 states per eV and atom at the Fermi level.", "The resistivity times λ is 12.9 × 10⁻¹⁶ Ω m² along b, 12.9 along a and 15.1 along c, with a harmonic mean of 13.6."]}, "run_times": {"this_property": ["r²SCAN single point with band energies, 21 runs (12 atoms, 144 k-points): from 9 s (bands at 50 k-points) to 1.8 min (bands at 2,005 k-points) on 16 vCPUs (AMD EPYC), summing to 17 min.", "BoltzTraP2, band interpolation and Boltzmann transport, 5 runs (12 atoms, 9 bands): from 14 s (50 irreducible k-points) to 41 s (1,881 irreducible k-points) on 4 vCPUs (AMD EPYC), summing to 1.7 min.", "BoltzTraP2, band interpolation and Boltzmann transport, 2 runs (12 atoms, 9 bands): 94 s (5,213 irreducible k-points) and 11 min (14,034 irreducible k-points) on 32 vCPUs (AMD EPYC).", "Together these used 11 vCPU-hours."]}}